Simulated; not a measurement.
{"formula": "Ni2TiGe", "space_group": "P6_3/mmc", "property": "relaxed structure and formation energy", "method": {"name": "r²SCAN", "program": "dft", "known_error": "On alloys and other crystals with few anions or none in our tests, it missed measured formation enthalpies by 0.05 eV per atom and volumes by 1.5% on average. Its competing phases and elements may have used any of our builds. Put on one zero, their energies agreed within 0.13 meV per atom in nine of ten, but about one magnetic run in fifty ended in another state."}, "notes": ["A learned potential took the relaxation's first steps, and DFT finished it. No distortion of lower symmetry was looked for, except any that an order of spins or orbitals brings, so the crystal may be unstable against one.", "The hull is built from a list of measured and predicted phases of these elements, in the same method. Most of those were relaxed by a learned potential and then loosely by DFT, which in a few left the potential's cell as it was.", "In our tests the cohesive energies of 22 transition metals missed by 0.4 eV per atom on average, and a compound carries its elements' errors in proportion.", "The states at the Fermi level are averaged over about 0.1 eV."], "values": {"formation_energy_eV_per_atom": -0.548, "energy_above_hull_meV_per_atom": 44, "cohesive_energy_eV_per_atom": 5.01, "band_gap_eV": 0.0, "states_at_fermi_level_per_eV_per_atom": 0.8, "unenhanced_sommerfeld_coefficient_mJ_per_K2_per_mol_of_atoms": 1.89, "density_g_per_cm3": 7.65, "volume_Å3_per_atom": 12.91, "magnetic_order": "none", "dimensions_of_bonding": 3, "is_polar": false, "nearest_neighbours_Å": {"Ni–Ge": 2.37, "Ni–Ti": 2.58}, "neighbours": {"Ni": "3 Ge at 2.37 Å, 4 Ni (1 at 2.50 and 3 at 2.64 Å) and 4 Ti (1 at 2.58 and 3 at 2.60 Å)", "Ti": "8 Ni (2 at 2.58 and 6 at 2.60 Å) and 6 Ge at 2.98 Å", "Ge": "6 Ni at 2.37 Å and 6 Ti at 2.98 Å"}, "shortest_distances_of_other_pairs_Å": {"Ge–Ge": 3.83, "Ti–Ti": 3.95}, "lowest_mixture_of_other_formulas": [{"formula": "TiNiGe", "space_group": "F-43m", "share_of_atoms": 0.6, "formation_energy_eV_per_atom": -0.749, "structure_is_by_analogy": true}, {"formula": "Ni3Ge", "space_group": "Pm-3m", "share_of_atoms": 0.2, "formation_energy_eV_per_atom": -0.244, "structure_is_from": "the Materials Project"}, {"formula": "TiNi3", "space_group": "P6_3/mmc", "share_of_atoms": 0.2, "formation_energy_eV_per_atom": -0.465, "structure_is_from": "the Materials Project"}], "energy_above_that_mixture_meV_per_atom": 44}, "structure": {"cell": {"a": 3.947, "c": 7.656}, "sites": [["Ni", "4f", "1/3", "2/3", 0.5869], ["Ti", "2c", "1/3", "2/3", 0.25], ["Ge", "2a", 0, 0, 0]], "relaxed_in": "r²SCAN", "before_relaxation": {"source": "a guess, made by putting other elements into a known structure and scaling its cell", "space_group": "P6_3/mmc", "cell": {"a": 3.988, "c": 7.88}, "sites": [["Ni", "4f", "1/3", "2/3", 0.5846], ["Ti", "2c", "1/3", "2/3", 0.25], ["Ge", "2a", 0, 0, 0]]}}, "notes_on_the_results": {"notes": ["The formation energy is relative to ferromagnetic fcc Ni, ω-Ti (lower in r²SCAN than its usual form) and diamond Ge.", "Another structure of this formula, one built by analogy with a form of Fe₂TiGe, in space group Fm-3m, lies 47 meV per atom above the crystal.", "Weak moments appear on a coarse mesh of k-points, but not on the finest."]}, "run_times": {"relaxation_and_ground_state": ["The learned potential PET-OMat, first guess at the structure, which DFT may not use (8 atoms): 9 s on 4 vCPUs (AMD EPYC).", "r²SCAN single point, 10 runs (8 atoms): from 7 s (405 k-points, light settings) to 30 s (1,183 k-points, spin-polarised) on 4 vCPUs (AMD EPYC), summing to 2.4 min.", "r²SCAN single point, 2 runs (16 atoms, 250 k-points, spin-polarised, light settings): 14 to 22 s each on 16 vCPUs (AMD EPYC).", "r²SCAN relaxation, 2 runs (8 atoms, 500 k-points, spin-polarised, 6 steps): 11 to 12 s each on 16 vCPUs (AMD EPYC).", "r²SCAN single point with band energies (8 atoms, 500 k-points, bands at 189 k-points): 14 s on 4 vCPUs (AMD EPYC).", "Together these used 27 vCPU-minutes."]}}